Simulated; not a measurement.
{"formula": "Fr2PmAgBr6", "space_group": "Fm-3m", "property": "band gap", "method": {"name": "HSE06, without phonons or spin–orbit coupling, but for the values that name the coupling", "program": "our DFT code", "known_error": "In our tests on ten ionic halides to which it gave 4 to 6 eV, HSE06 was 1.1 to 2.6 eV narrower than the measured band gap."}, "notes": ["Real 4f levels can lie within the gap, and absorb light below it.", "The remaining notes are on the crystal's structure and ground state.", "Nearly all the compounds of Fr from which the hull is built are copies of like elements' compounds, so a missing competing phase is likelier than usual.", "Pm is calculated as trivalent, with its 4f electrons held in the core, so their moment and levels are left out. Its PAW file is pslibrary's, regenerated with an added f projector that was set by agreement with VASP.", "The ground state's values with spin–orbit coupling are our DFT code's without it, plus the changes that VASP finds in r²SCAN, since our DFT code can't add it with our PAW files that hold 4f electrons in the core."], "structure": {"cell": {"a": 11.318}, "sites": [["Fr", "8c", 0.25, 0.25, 0.25], ["Ag", "4a", 0, 0, 0], ["Pm", "4b", 0.5, 0.5, 0.5], ["Br", "24e", 0.2488, 0, 0]], "relaxed_in": "r²SCAN+rVV10", "starting_structure": "a guess, made by putting other elements into another crystal's structure, with its cell estimated from like compounds, by learned potentials and a fit to DFT's volumes"}, "values": {"band_gap_eV": 4.53, "gap_type": "indirect", "valence_top_at": "L", "conduction_bottom_at": "Γ", "least_direct_gap_eV": 4.85, "least_direct_gap_at": "L", "band_gap_with_spin_orbit_eV": 4.43, "least_direct_gap_with_spin_orbit_eV": 4.73}, "ground_state": {"method": "r²SCAN+rVV10", "program": "our DFT code", "energy_above_hull_meV_per_atom": 0, "band_gap_eV": 3.79, "band_gap_with_spin_orbit_eV": 3.7, "magnetic_order_without_4f_moments": "none"}, "notes_on_the_results": {"notes": ["The gap with spin–orbit coupling is HSE06's, less the 0.10 eV that the coupling takes from the gap in VASP's r²SCAN on this structure. That is only an estimate. The least direct gap with it is estimated in the same way. The coupling can't be added in our DFT code, since our PAW files with 4f electrons in the core are only scalar-relativistic."]}, "run_times": {"this_property": ["Our DFT code, HSE06 single point with band energies (10 atoms, 16 k-points, bands at 4 k-points): 68 s on 16 vCPUs (AMD EPYC)."]}}